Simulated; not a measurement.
{"formula": "FeTi4(PO4)6", "space_group": "P-1", "property": "electric field gradients and quadrupole couplings", "method": {"name": "r²SCAN+U (U = 2.5 eV on Fe and 1.4 eV on Ti)", "program": "dft", "known_error": "In our tests on 74 crystals, none a known magnet or with a U, 83 quadrupole couplings lay typically 10% from the measured ones, but small ones can be far off, and in four salts with nearly degenerate d orbitals Fe's Mössbauer splittings were mostly 1.6 to 3 times too large."}, "notes": ["The gradients are for atoms at rest. Vzz is the tensor's principal value of largest size. A coupling is the size of eQVzz/h, for the isotope's tabulated quadrupole moment Q (Stone, IAEA, INDC(NDS)-0833, 2021). A site's number counts its element's sites in the structure's order.", "The gradients are those of the magnetic state, whose order, uneven filling of the orbitals or slight distortion can give a site a gradient or an asymmetry that the structure's symmetry forbids. Where it makes a site's atoms differ, the largest is given. An NQR line leaves out the hyperfine field of that order, which would split it.", "The remaining notes are on the crystal's structure and ground state.", "The crystal's structure is within 0.1 Å of space group R-3.", "In our tests on oxides, the gap in r²SCAN with a U missed measured ones by 0.5 eV on average, and was about as often too wide as too narrow.", "r²SCAN+U can choose the wrong magnetic order, or give one to a crystal that really has none.", "With a U, an order of the d orbitals can distort a crystal far more than it really does."], "caution": "Some of these results are doubtful; see the notes after them.", "values": {"sites": {"Fe": {"Vzz_1e21_V_per_m2": 21.8, "asymmetry": 0.33}, "Ti1": {"Vzz_1e21_V_per_m2": 0.69, "asymmetry": 0.4, "Vzz_axis": "towards a neighbouring O", "isotope": "49Ti", "quadrupole_coupling_size_MHz": 4.12, "highest_NQR_line_MHz": 0.868}, "Ti2": {"Vzz_1e21_V_per_m2": 1.82, "asymmetry": 0.27, "Vzz_axis": "at 61° to its shortest bond (to O)", "isotope": "49Ti", "quadrupole_coupling_size_MHz": 10.9, "highest_NQR_line_MHz": 2.31}, "P1": {"Vzz_1e21_V_per_m2": -1.65, "asymmetry": 0.84}, "P2": {"Vzz_1e21_V_per_m2": -1.63, "asymmetry": 0.7}, "P3": {"Vzz_1e21_V_per_m2": -1.71, "asymmetry": 0.58}, "O1": {"Vzz_1e21_V_per_m2": 9.77, "asymmetry": 0.06, "isotope": "17O", "quadrupole_coupling_size_MHz": 6.05, "highest_NQR_line_MHz": 1.81}, "O2": {"Vzz_1e21_V_per_m2": 9.38, "asymmetry": 0.63, "isotope": "17O", "quadrupole_coupling_size_MHz": 5.81, "highest_NQR_line_MHz": 1.63}, "O3": {"Vzz_1e21_V_per_m2": 9.41, "asymmetry": 0.64, "isotope": "17O", "quadrupole_coupling_size_MHz": 5.83, "highest_NQR_line_MHz": 1.64}, "O4": {"Vzz_1e21_V_per_m2": 9.81, "asymmetry": 0.1, "isotope": "17O", "quadrupole_coupling_size_MHz": 6.07, "highest_NQR_line_MHz": 1.82}, "O5": {"Vzz_1e21_V_per_m2": 9.74, "asymmetry": 0.07, "isotope": "17O", "quadrupole_coupling_size_MHz": 6.03, "highest_NQR_line_MHz": 1.81}, "O6": {"Vzz_1e21_V_per_m2": 9.32, "asymmetry": 0.18, "isotope": "17O", "quadrupole_coupling_size_MHz": 5.77, "highest_NQR_line_MHz": 1.72}, "O7": {"Vzz_1e21_V_per_m2": 9.43, "asymmetry": 0.69, "isotope": "17O", "quadrupole_coupling_size_MHz": 5.84, "highest_NQR_line_MHz": 1.62}, "O8": {"Vzz_1e21_V_per_m2": 9.88, "asymmetry": 0.08, "isotope": "17O", "quadrupole_coupling_size_MHz": 6.12, "highest_NQR_line_MHz": 1.83}, "O9": {"Vzz_1e21_V_per_m2": 9.79, "asymmetry": 0.04, "isotope": "17O", "quadrupole_coupling_size_MHz": 6.06, "highest_NQR_line_MHz": 1.82}, "O10": {"Vzz_1e21_V_per_m2": 9.3, "asymmetry": 0.17, "isotope": "17O", "quadrupole_coupling_size_MHz": 5.76, "highest_NQR_line_MHz": 1.72}, "O11": {"Vzz_1e21_V_per_m2": 9.36, "asymmetry": 0.17, "isotope": "17O", "quadrupole_coupling_size_MHz": 5.79, "highest_NQR_line_MHz": 1.73}, "O12": {"Vzz_1e21_V_per_m2": 9.87, "asymmetry": 0.1, "isotope": "17O", "quadrupole_coupling_size_MHz": 6.11, "highest_NQR_line_MHz": 1.83}}}, "structure": {"cell": {"a": 8.478, "b": 8.513, "c": 8.514, "alpha": 60.6, "beta": 60.71, "gamma": 60.7}, "sites": [["Fe", "1a", 0, 0, 0], ["Ti", "2i", 0.1448, 0.146, 0.1466], ["Ti", "2i", 0.3673, 0.3676, 0.3679], ["P", "2i", 0.0315, 0.7528, 0.4555], ["P", "2i", 0.2469, 0.5437, 0.9687], ["P", "2i", 0.4547, 0.0302, 0.7532], ["O", "2i", 0.0109, 0.1837, 0.3823], ["O", "2i", 0.0508, 0.9202, 0.2642], ["O", "2i", 0.0824, 0.7373, 0.9458], ["O", "2i", 0.1325, 0.301, 0.506], ["O", "2i", 0.1821, 0.383, 0.0091], ["O", "2i", 0.2219, 0.591, 0.4419], ["O", "2i", 0.2604, 0.0499, 0.9186], ["O", "2i", 0.2994, 0.5036, 0.1338], ["O", "2i", 0.3844, 0.0118, 0.1806], ["O", "2i", 0.4104, 0.5562, 0.7797], ["O", "2i", 0.4422, 0.2204, 0.5913], ["O", "2i", 0.4948, 0.867, 0.6986]], "relaxed_in": "r²SCAN+U (U = 2.5 eV on Fe and 1.4 eV on Ti)", "starting_structure": "a calculated one from the Materials Project"}, "ground_state": {"method": "r²SCAN+U", "program": "dft", "energy_above_hull_meV_per_atom": 0, "magnetic_order": "ferromagnetic", "kind_of_order_is_decided_in_this_method": false}, "notes_on_the_results": {"notes": ["Where the asymmetry is near 1, Vzz's sign and axis say little.", "The remaining notes are on the crystal's structure and ground state.", "The crystal's relaxation began in space group R-3 with 35 atoms in the primitive cell, and didn't keep that symmetry.", "The magnetic order is undecided, since the lowest states are too close to rank with confidence.", "The electrons with a U may settle in several states, and this is the lowest that a search found in this cell."]}, "run_times": {"this_property": ["r²SCAN+U single point with electric field gradients (35 atoms, 120 k-points, spin-polarised): 1.8 min on 16 vCPUs (AMD EPYC)."]}}